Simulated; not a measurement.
{"material": "amorphous Sm₀.₇Si₀.₃O₁.₆₅ on GaN", "family": "amorphous insulators on GaN and silicon carbide", "design": {"channel": "GaN", "host": "Sm", "guest": "Si", "share": 0.3, "nitrogen": 0}, "what": "one periodic stack of amorphous Sm₀.₇Si₀.₃O₁.₆₅ and GaN(0001), with two interfaces", "formula": "Ga120Sm28H18N120O75Si12", "method": "Quenched from the melt with the learned potential PET-MAD, and partly relaxed in r²SCAN (our DFT code) with the channel's inner planes held. The barriers use this stack's line-up, HSE06 edges for the channel, and dielectric-dependent PBE0 edges for the vibrating glass. The channel is two mirrored halves, whose backs are capped with hydrogen and face each other across a gap.", "check_against_measurements": {"summary": "Barriers for holes were compared with 18 photoemission values from three groups, mostly of simple oxides on GaN. A change of insulator within one group's values was 0.63 eV off, against 1.03 eV for predicting no change, but among the metal oxides alone it was hardly better than predicting no change. Barriers for electrons failed the same check (1.6 eV off, no better than no change), and oxynitrides, the interface's own dipole and the other properties are unchecked.", "properties": {"barrier for holes": {"bar": "missed, with an error in a change of 0.63 eV, where 0.5 was allowed and predicting no change gives 1.03", "least_change_taken_as_resolved": "0.65 eV"}}, "failed": {"barrier for electrons": "an error in a change of 1.63 eV, against a bar of 0.50 and 1.60 for predicting no change"}}, "known_limit": "Against 12 measured cases on GaN and SiC, ten of this method's conduction edges were within about 0.8 eV, as often high as low. MgO's was about 3 eV too low, and that of an oxide of Al and Ti 1.5 eV too high. So a change in the barrier for electrons between insulators was no better than predicting none. Where our DFT code holds a lanthanide's 4f shell in the core, it uses pslibrary's PAW files with an added f projector. That projector was set by agreement with VASP, so a repeat in VASP isn't wholly independent.", "caveats": ["The learned potential treated Sm as Y. DFT has Sm with its 4f shell in the core, so the edges leave out any 4f levels.", "By our own rule, a cell is partly crystallised if its cations' strongest Bragg peak is over half a perfect crystal's. Glassy ones have 0.15 to 0.4 of it, and some lie between.", "The hybrid's gaps of these glasses can miss those of real films by about 2 eV either way. Silica's is 9.9 eV against a measured 8.9 (Afanas'ev and Stesmans, 2000), and MgO's barriers on GaN are 2.3 eV for holes and 0.1 for electrons, against a measured 1.2 and 2.8 (Supardan and colleagues, 2019)."], "quench_ps": 13.8, "partly_crystallised": false, "strongest_bragg_peak_of_the_cations": 0.332, "barriers_ev": {"electrons": 1.76, "holes": 1.191}, "r2scan_gap_at_one_k_point_ev": 2.319, "largest_force_left_ev_angstrom": 0.125, "structure_from_learned_potential": {"lattice_angstrom": [[9.567, 5.524, 0.0], [-9.567, 5.524, 0.0], [0.0, 0.0, 46.233]], "sites_fractional": [["Ga", 0.0046, 0.5064, 0.6059], ["Ga", 0.1701, 0.8397, 0.6093], ["Ga", 0.0003, 0.001, 0.6084], ["Ga", 0.1698, 0.34, 0.6049], ["Ga", 0.3352, 0.6709, 0.6071], ["Ga", 0.3376, 0.1754, 0.609], ["Ga", 0.501, 0.506, 0.6017], ["Ga", 0.6709, 0.834, 0.6082], ["Ga", 0.503, 0.0046, 0.6074], ["Ga", 0.6724, 0.3337, 0.6061], ["Ga", 0.8322, 0.6633, 0.6071], ["Ga", 0.8361, 0.1681, 0.6073], ["N", 0.1721, 0.6747, 0.5934], ["N", 0.3356, 0.0068, 0.5942], ["N", 0.1681, 0.1698, 0.5941], ["N", 0.3328, 0.5058, 0.591], ["N", 0.5028, 0.8353, 0.5943], ["N", 0.5039, 0.3369, 0.593], ["N", 0.671, 0.6713, 0.5918], ["N", 0.8359, 0.0017, 0.5933], ["N", 0.6697, 0.1669, 0.5925], ["N", 0.8368, 0.5019, 0.5921], ["N", 0.0008, 0.8338, 0.5945], ["N", 0.0015, 0.3362, 0.5931], ["Ga", 0.1679, 0.6685, 0.551], ["Ga", 0.3335, 0.0008, 0.5516], ["Ga", 0.1668, 0.1663, 0.5513], ["Ga", 0.3324, 0.501, 0.5495], ["Ga", 0.5008, 0.8336, 0.5514], ["Ga", 0.5002, 0.3323, 0.5506], ["Ga", 0.6685, 0.6687, 0.5501], ["Ga", 0.8339, 0.0003, 0.5512], ["Ga", 0.6671, 0.1663, 0.5507], ["Ga", 0.8336, 0.5005, 0.5505], ["Ga", 0.0005, 0.8334, 0.5517], ["Ga", 0.9994, 0.3334, 0.5507], ["N", 0.0, 0.5, 0.5368], ["N", 0.1667, 0.8333, 0.5368], ["N", 0.0, 0.0, 0.5368], ["N", 0.1667, 0.3333, 0.5368], ["N", 0.3333, 0.6667, 0.5368], ["N", 0.3333, 0.1667, 0.5368], ["N", 0.5, 0.5, 0.5368], ["N", 0.6667, 0.8333, 0.5368], ["N", 0.5, 0.0, 0.5368], ["N", 0.6667, 0.3333, 0.5368], ["N", 0.8333, 0.6667, 0.5368], ["N", 0.8333, 0.1667, 0.5368], ["Ga", 0.0, 0.5, 0.4945], ["Ga", 0.1667, 0.8333, 0.4945], ["Ga", 0.0, 0.0, 0.4945], ["Ga", 0.1667, 0.3333, 0.4945], ["Ga", 0.3333, 0.6667, 0.4945], ["Ga", 0.3333, 0.1667, 0.4945], ["Ga", 0.5, 0.5, 0.4945], ["Ga", 0.6667, 0.8333, 0.4945], ["Ga", 0.5, 0.0, 0.4945], ["Ga", 0.6667, 0.3333, 0.4945], ["Ga", 0.8333, 0.6667, 0.4945], ["Ga", 0.8333, 0.1667, 0.4945], ["N", 0.1667, 0.6667, 0.4807], ["N", 0.3333, 1.0, 0.4807], ["N", 0.1667, 0.1667, 0.4807], ["N", 0.3333, 0.5, 0.4807], ["N", 0.5, 0.8333, 0.4807], ["N", 0.5, 0.3333, 0.4807], ["N", 0.6667, 0.6667, 0.4807], ["N", 0.8333, 1.0, 0.4807], ["N", 0.6667, 0.1667, 0.4807], ["N", 0.8333, 0.5, 0.4807], ["N", 0.0, 0.8333, 0.4807], ["N", 1.0, 0.3333, 0.4807], ["Ga", 0.1667, 0.6667, 0.4383], ["Ga", 0.3333, 1.0, 0.4383], ["Ga", 0.1667, 0.1667, 0.4383], ["Ga", 0.3333, 0.5, 0.4383], ["Ga", 0.5, 0.8333, 0.4383], ["Ga", 0.5, 0.3333, 0.4383], ["Ga", 0.6667, 0.6667, 0.4383], ["Ga", 0.8333, 1.0, 0.4383], ["Ga", 0.6667, 0.1667, 0.4383], ["Ga", 0.8333, 0.5, 0.4383], ["Ga", 0.0, 0.8333, 0.4383], ["Ga", 1.0, 0.3333, 0.4383], ["N", 0.0, 0.5, 0.4245], ["N", 0.1667, 0.8333, 0.4245], ["N", 0.0, 0.0, 0.4245], ["N", 0.1667, 0.3333, 0.4245], ["N", 0.3333, 0.6667, 0.4245], ["N", 0.3333, 0.1667, 0.4245], ["N", 0.5, 0.5, 0.4245], ["N", 0.6667, 0.8333, 0.4245], ["N", 0.5, 0.0, 0.4245], ["N", 0.6667, 0.3333, 0.4245], ["N", 0.8333, 0.6667, 0.4245], ["N", 0.8333, 0.1667, 0.4245], ["Ga", 0.0, 0.5, 0.3822], ["Ga", 0.1667, 0.8333, 0.3822], ["Ga", 0.0, 0.0, 0.3822], ["Ga", 0.1667, 0.3333, 0.3822], ["Ga", 0.3333, 0.6667, 0.3822], ["Ga", 0.3333, 0.1667, 0.3822], ["Ga", 0.5, 0.5, 0.3822], ["Ga", 0.6667, 0.8333, 0.3822], ["Ga", 0.5, 0.0, 0.3822], ["Ga", 0.6667, 0.3333, 0.3822], ["Ga", 0.8333, 0.6667, 0.3822], ["Ga", 0.8333, 0.1667, 0.3822], ["N", 0.1667, 0.6667, 0.3683], ["N", 0.3333, 1.0, 0.3683], ["N", 0.1667, 0.1667, 0.3683], ["N", 0.3333, 0.5, 0.3683], ["N", 0.5, 0.8333, 0.3683], ["N", 0.5, 0.3333, 0.3683], ["N", 0.6667, 0.6667, 0.3683], ["N", 0.8333, 1.0, 0.3683], ["N", 0.6667, 0.1667, 0.3683], ["N", 0.8333, 0.5, 0.3683], ["N", 0.0, 0.8333, 0.3683], ["N", 1.0, 0.3333, 0.3683], ["H", 0.3333, 1.0, 0.3463], ["H", 0.1667, 0.1667, 0.3463], ["H", 0.3333, 0.5, 0.3463], ["H", 0.5, 0.8333, 0.3463], ["H", 0.6667, 0.6667, 0.3463], ["H", 0.6667, 0.1667, 0.3463], ["H", 0.8333, 0.5, 0.3463], ["H", 0.0, 0.8333, 0.3463], ["H", 1.0, 0.3333, 0.3463], ["Ga", 0.9961, 0.4979, 0.9996], ["Ga", 0.1649, 0.83, 0.9985], ["Ga", 0.9999, 0.9992, 0.0025], ["Ga", 0.1645, 0.333, 0.0025], ["Ga", 0.3368, 0.6643, 0.001], ["Ga", 0.3311, 0.1654, 0.9986], ["Ga", 0.499, 0.4978, 0.0007], ["Ga", 0.6654, 0.8298, 0.0022], ["Ga", 0.4948, 0.9925, 0.997], ["Ga", 0.6616, 0.3288, 0.9994], ["Ga", 0.8314, 0.6661, 0.0007], ["Ga", 0.8333, 0.1616, 0.9987], ["N", 0.1669, 0.6638, 0.0127], ["N", 0.3309, 0.9977, 0.0125], ["N", 0.1666, 0.1654, 0.0145], ["N", 0.334, 0.4989, 0.0151], ["N", 0.4991, 0.8338, 0.0145], ["N", 0.4974, 0.3309, 0.0137], ["N", 0.6649, 0.6622, 0.0151], ["N", 0.832, 0.998, 0.0144], ["N", 0.6644, 0.1607, 0.0115], ["N", 0.829, 0.4964, 0.0137], ["N", 0.001, 0.8319, 0.014], ["N", 0.9939, 0.3303, 0.014], ["Ga", 0.1667, 0.6664, 0.0556], ["Ga", 0.3333, 0.9997, 0.0551], ["Ga", 0.1677, 0.1667, 0.0565], ["Ga", 0.3341, 0.5004, 0.0568], ["Ga", 0.4998, 0.8342, 0.0563], ["Ga", 0.4996, 0.3329, 0.0559], ["Ga", 0.6665, 0.6656, 0.0567], ["Ga", 0.8331, 0.0003, 0.0565], ["Ga", 0.6662, 0.1653, 0.0549], ["Ga", 0.8325, 0.4991, 0.0559], ["Ga", 0.0006, 0.8328, 0.0562], ["Ga", 0.9986, 0.3329, 0.0561], ["N", 0.0, 0.5, 0.07], ["N", 0.1667, 0.8333, 0.07], ["N", 0.0, 0.0, 0.07], ["N", 0.1667, 0.3333, 0.07], ["N", 0.3333, 0.6667, 0.07], ["N", 0.3333, 0.1667, 0.07], ["N", 0.5, 0.5, 0.07], ["N", 0.6667, 0.8333, 0.07], ["N", 0.5, 0.0, 0.07], ["N", 0.6667, 0.3333, 0.07], ["N", 0.8333, 0.6667, 0.07], ["N", 0.8333, 0.1667, 0.07], ["Ga", 0.0, 0.5, 0.1123], ["Ga", 0.1667, 0.8333, 0.1123], ["Ga", 0.0, 0.0, 0.1123], ["Ga", 0.1667, 0.3333, 0.1123], ["Ga", 0.3333, 0.6667, 0.1123], ["Ga", 0.3333, 0.1667, 0.1123], ["Ga", 0.5, 0.5, 0.1123], ["Ga", 0.6667, 0.8333, 0.1123], ["Ga", 0.5, 0.0, 0.1123], ["Ga", 0.6667, 0.3333, 0.1123], ["Ga", 0.8333, 0.6667, 0.1123], ["Ga", 0.8333, 0.1667, 0.1123], ["N", 0.1667, 0.6667, 0.1262], ["N", 0.3333, 1.0, 0.1262], ["N", 0.1667, 0.1667, 0.1262], ["N", 0.3333, 0.5, 0.1262], ["N", 0.5, 0.8333, 0.1262], ["N", 0.5, 0.3333, 0.1262], ["N", 0.6667, 0.6667, 0.1262], ["N", 0.8333, 1.0, 0.1262], ["N", 0.6667, 0.1667, 0.1262], ["N", 0.8333, 0.5, 0.1262], ["N", 0.0, 0.8333, 0.1262], ["N", 1.0, 0.3333, 0.1262], ["Ga", 0.1667, 0.6667, 0.1685], ["Ga", 0.3333, 1.0, 0.1685], ["Ga", 0.1667, 0.1667, 0.1685], ["Ga", 0.3333, 0.5, 0.1685], ["Ga", 0.5, 0.8333, 0.1685], ["Ga", 0.5, 0.3333, 0.1685], ["Ga", 0.6667, 0.6667, 0.1685], ["Ga", 0.8333, 1.0, 0.1685], ["Ga", 0.6667, 0.1667, 0.1685], ["Ga", 0.8333, 0.5, 0.1685], ["Ga", 0.0, 0.8333, 0.1685], ["Ga", 1.0, 0.3333, 0.1685], ["N", 0.0, 0.5, 0.1824], ["N", 0.1667, 0.8333, 0.1824], ["N", 0.0, 0.0, 0.1824], ["N", 0.1667, 0.3333, 0.1824], ["N", 0.3333, 0.6667, 0.1824], ["N", 0.3333, 0.1667, 0.1824], ["N", 0.5, 0.5, 0.1824], ["N", 0.6667, 0.8333, 0.1824], ["N", 0.5, 0.0, 0.1824], ["N", 0.6667, 0.3333, 0.1824], ["N", 0.8333, 0.6667, 0.1824], ["N", 0.8333, 0.1667, 0.1824], ["Ga", 0.0, 0.5, 0.2247], ["Ga", 0.1667, 0.8333, 0.2247], ["Ga", 0.0, 0.0, 0.2247], ["Ga", 0.1667, 0.3333, 0.2247], ["Ga", 0.3333, 0.6667, 0.2247], ["Ga", 0.3333, 0.1667, 0.2247], ["Ga", 0.5, 0.5, 0.2247], ["Ga", 0.6667, 0.8333, 0.2247], ["Ga", 0.5, 0.0, 0.2247], ["Ga", 0.6667, 0.3333, 0.2247], ["Ga", 0.8333, 0.6667, 0.2247], ["Ga", 0.8333, 0.1667, 0.2247], ["N", 0.1667, 0.6667, 0.2385], ["N", 0.3333, 1.0, 0.2385], ["N", 0.1667, 0.1667, 0.2385], ["N", 0.3333, 0.5, 0.2385], ["N", 0.5, 0.8333, 0.2385], ["N", 0.5, 0.3333, 0.2385], ["N", 0.6667, 0.6667, 0.2385], ["N", 0.8333, 1.0, 0.2385], ["N", 0.6667, 0.1667, 0.2385], ["N", 0.8333, 0.5, 0.2385], ["N", 0.0, 0.8333, 0.2385], ["N", 1.0, 0.3333, 0.2385], ["H", 0.3333, 1.0, 0.2606], ["H", 0.1667, 0.1667, 0.2606], ["H", 0.3333, 0.5, 0.2606], ["H", 0.5, 0.8333, 0.2606], ["H", 0.6667, 0.6667, 0.2606], ["H", 0.6667, 0.1667, 0.2606], ["H", 0.8333, 0.5, 0.2606], ["H", 0.0, 0.8333, 0.2606], ["H", 1.0, 0.3333, 0.2606], ["O", 0.838, 0.9405, 0.9155], ["Sm", 0.3015, 0.3337, 0.9337], ["Sm", 0.6136, 0.4649, 0.6671], ["O", 0.7812, 0.5913, 0.8267], ["Sm", 0.8414, 0.5892, 0.7317], ["O", 0.8092, 0.2536, 0.7982], ["O", 0.9894, 0.9969, 0.9619], ["O", 0.343, 0.8475, 0.6989], ["O", 0.6863, 0.6248, 0.7036], ["O", 0.1432, 0.6441, 0.8932], ["O", 0.5348, 0.6826, 0.9142], ["O", 0.5441, 0.8178, 0.8015], ["O", 0.8524, 0.1237, 0.7501], ["O", 0.3924, 0.3586, 0.7588], ["O", 0.0029, 0.0035, 0.6486], ["Sm", 0.2506, 0.3193, 0.7966], ["O", 0.798, 0.639, 0.6464], ["O", 0.0113, 0.0074, 0.7405], ["Sm", 0.022, 0.365, 0.9314], ["O", 0.8778, 0.8804, 0.8533], ["O", 0.3412, 0.1962, 0.6492], ["O", 0.3195, 0.9619, 0.9057], ["O", 0.3779, 0.5605, 0.8083], ["Sm", 0.4874, 0.1492, 0.9317], ["Sm", 0.1477, 0.1855, 0.6726], ["O", 0.7182, 0.1774, 0.7035], ["O", 0.1933, 0.0514, 0.6998], ["Sm", 0.9782, 0.3267, 0.8289], ["Si", 0.7617, 0.2685, 0.8778], ["Si", 0.2545, 0.0439, 0.8878], ["O", 0.7226, 0.4097, 0.7002], ["O", 0.0628, 0.1774, 0.8316], ["Si", 0.4148, 0.5502, 0.8434], ["O", 0.6941, 0.5917, 0.7659], ["O", 0.3514, 0.2101, 0.8994], ["Sm", 0.2952, 0.7838, 0.9314], ["O", 0.2604, 0.7199, 0.7895], ["Si", 0.0919, 0.6627, 0.7993], ["O", 0.0674, 0.3818, 0.8748], ["Sm", 0.6739, 0.0021, 0.6718], ["O", 0.3781, 0.6794, 0.9608], ["Si", 0.9208, 0.0617, 0.9399], ["O", 0.8332, 0.3434, 0.9087], ["O", 0.1629, 0.3453, 0.9639], ["Sm", 0.4065, 0.1629, 0.7662], ["Sm", 0.7029, 0.7189, 0.8063], ["O", 0.1523, 0.8136, 0.958], ["Sm", 0.8648, 0.3571, 0.6718], ["O", 0.4862, 0.1859, 0.717], ["Sm", 0.3485, 0.8466, 0.7442], ["O", 0.643, 0.3224, 0.9593], ["O", 0.3275, 0.643, 0.6495], ["Sm", 0.0383, 0.9747, 0.8131], ["O", 0.0459, 0.1819, 0.9193], ["O", 0.3714, 0.4801, 0.6915], ["O", 0.4892, 0.517, 0.9596], ["O", 0.321, 0.5988, 0.8609], ["Si", 0.5192, 0.6746, 0.9486], ["O", 0.2118, 0.9368, 0.7481], ["O", 0.2444, 0.496, 0.9147], ["O", 0.1878, 0.8477, 0.6492], ["Sm", 0.8442, 0.8141, 0.6746], ["Sm", 0.7195, 0.7524, 0.8863], ["O", 0.9946, 0.7931, 0.711], ["Si", 0.3474, 0.5099, 0.6584], ["O", 0.5113, 0.0207, 0.7643], ["O", 0.8103, 0.1585, 0.8667], ["O", 0.8393, 0.1726, 0.6475], ["O", 0.2039, 0.3725, 0.6456], ["Sm", 0.1627, 0.675, 0.6759], ["O", 0.0285, 0.2209, 0.7087], ["Sm", 0.9457, 0.6334, 0.8562], ["O", 0.6861, 0.339, 0.6455], ["Sm", 0.9954, 0.8372, 0.9334], ["O", 0.5945, 0.2081, 0.8839], ["O", 0.5109, 0.0113, 0.6472], ["O", 0.5313, 0.2676, 0.8068], ["O", 0.9772, 0.4936, 0.9597], ["Sm", 0.7437, 0.4158, 0.7982], ["Si", 0.9228, 0.0757, 0.7255], ["Sm", 0.9718, 0.0907, 0.8742], ["O", 0.8569, 0.1457, 0.9575], ["O", 0.6534, 0.8035, 0.9634], ["Si", 0.1941, 0.5324, 0.8842], ["O", 0.2274, 0.1188, 0.7919], ["Si", 0.6538, 0.2637, 0.7191], ["O", 0.4664, 0.9755, 0.9571], ["Sm", 0.3606, 0.0331, 0.6744], ["O", 0.0061, 0.5104, 0.7098], ["O", 0.2765, 0.0547, 0.8532], ["Sm", 0.4661, 0.2525, 0.8508], ["Sm", 0.9653, 0.3597, 0.7502], ["O", 0.0558, 0.556, 0.8262], ["O", 0.8086, 0.9596, 0.7035], ["O", 0.9833, 0.5774, 0.7724], ["Sm", 0.5027, 0.546, 0.735], ["O", 0.8355, 0.9269, 0.7941], ["O", 0.069, 0.7837, 0.8136], ["Sm", 0.8044, 0.4939, 0.9362], ["O", 0.3718, 0.3881, 0.8436], ["O", 0.5768, 0.6543, 0.8491], ["Si", 0.3982, 0.6952, 0.7895], ["O", 0.4143, 0.6741, 0.7551], ["O", 0.0986, 0.3759, 0.7845], ["Si", 0.1039, 0.9453, 0.7257], ["O", 0.0924, 0.9784, 0.8957], ["O", 0.7294, 0.3377, 0.75], ["O", 0.4827, 0.5239, 0.6413], ["O", 0.8107, 0.3899, 0.8527], ["O", 0.6884, 0.8409, 0.648], ["O", 0.0188, 0.5201, 0.6453], ["Sm", 0.7025, 0.0346, 0.7849], ["O", 0.8509, 0.6592, 0.9], ["O", 0.3392, 0.1857, 0.959], ["O", 0.8393, 0.6731, 0.9612]]}, "structure_after_r2scan": {"lattice_angstrom": [[9.567, 5.524, 0.0], [-9.567, 5.524, 0.0], [0.0, 0.0, 46.233]], "sites_fractional": [["Ga", 0.0029, 0.5054, 0.6058], ["Ga", 0.1673, 0.8386, 0.6087], ["Ga", 0.9976, 0.9979, 0.6069], ["Ga", 0.169, 0.3424, 0.6045], ["Ga", 0.3352, 0.6725, 0.6055], ["Ga", 0.3367, 0.1774, 0.608], ["Ga", 0.5008, 0.5068, 0.6026], ["Ga", 0.6679, 0.8338, 0.6073], ["Ga", 0.5012, 0.0052, 0.6055], ["Ga", 0.6736, 0.3319, 0.6063], ["Ga", 0.8276, 0.6591, 0.6066], ["Ga", 0.8321, 0.1626, 0.6081], ["N", 0.1702, 0.6741, 0.593], ["N", 0.3321, 0.0071, 0.5936], ["N", 0.1663, 0.1709, 0.5939], ["N", 0.3331, 0.5059, 0.5908], ["N", 0.5019, 0.8365, 0.593], ["N", 0.5054, 0.3386, 0.5932], ["N", 0.6683, 0.6707, 0.5915], ["N", 0.8338, 0.9998, 0.5927], ["N", 0.6702, 0.1664, 0.5919], ["N", 0.8357, 0.5, 0.5918], ["N", 0.9977, 0.8304, 0.5939], ["N", 0.9984, 0.3339, 0.5933], ["Ga", 0.1671, 0.6682, 0.5508], ["Ga", 0.3326, 0.0007, 0.5513], ["Ga", 0.1666, 0.1667, 0.5511], ["Ga", 0.3329, 0.501, 0.5493], ["Ga", 0.5009, 0.8339, 0.5508], ["Ga", 0.5009, 0.3331, 0.5508], ["Ga", 0.668, 0.6684, 0.5501], ["Ga", 0.8332, 0.0002, 0.551], ["Ga", 0.6677, 0.1667, 0.5505], ["Ga", 0.8335, 0.5001, 0.5504], ["Ga", 0.9998, 0.8325, 0.5514], ["Ga", 0.9986, 0.3328, 0.5509], ["N", 0.0, 0.5, 0.5368], ["N", 0.1667, 0.8333, 0.5368], ["N", 0.0, 0.0, 0.5368], ["N", 0.1667, 0.3333, 0.5368], ["N", 0.3333, 0.6667, 0.5368], ["N", 0.3333, 0.1667, 0.5368], ["N", 0.5, 0.5, 0.5368], ["N", 0.6667, 0.8333, 0.5368], ["N", 0.5, 0.0, 0.5368], ["N", 0.6667, 0.3333, 0.5368], ["N", 0.8333, 0.6667, 0.5368], ["N", 0.8333, 0.1667, 0.5368], ["Ga", 0.0, 0.5, 0.4945], ["Ga", 0.1667, 0.8333, 0.4945], ["Ga", 0.0, 0.0, 0.4945], ["Ga", 0.1667, 0.3333, 0.4945], ["Ga", 0.3333, 0.6667, 0.4945], ["Ga", 0.3333, 0.1667, 0.4945], ["Ga", 0.5, 0.5, 0.4945], ["Ga", 0.6667, 0.8333, 0.4945], ["Ga", 0.5, 0.0, 0.4945], ["Ga", 0.6667, 0.3333, 0.4945], ["Ga", 0.8333, 0.6667, 0.4945], ["Ga", 0.8333, 0.1667, 0.4945], ["N", 0.1667, 0.6667, 0.4807], ["N", 0.3333, 1.0, 0.4807], ["N", 0.1667, 0.1667, 0.4807], ["N", 0.3333, 0.5, 0.4807], ["N", 0.5, 0.8333, 0.4807], ["N", 0.5, 0.3333, 0.4807], ["N", 0.6667, 0.6667, 0.4807], ["N", 0.8333, 1.0, 0.4807], ["N", 0.6667, 0.1667, 0.4807], ["N", 0.8333, 0.5, 0.4807], ["N", 0.0, 0.8333, 0.4807], ["N", 1.0, 0.3333, 0.4807], ["Ga", 0.1667, 0.6667, 0.4383], ["Ga", 0.3333, 1.0, 0.4383], ["Ga", 0.1667, 0.1667, 0.4383], ["Ga", 0.3333, 0.5, 0.4383], ["Ga", 0.5, 0.8333, 0.4383], ["Ga", 0.5, 0.3333, 0.4383], ["Ga", 0.6667, 0.6667, 0.4383], ["Ga", 0.8333, 1.0, 0.4383], ["Ga", 0.6667, 0.1667, 0.4383], ["Ga", 0.8333, 0.5, 0.4383], ["Ga", 0.0, 0.8333, 0.4383], ["Ga", 1.0, 0.3333, 0.4383], ["N", 0.0, 0.5, 0.4245], ["N", 0.1667, 0.8333, 0.4245], ["N", 0.0, 0.0, 0.4245], ["N", 0.1667, 0.3333, 0.4245], ["N", 0.3333, 0.6667, 0.4245], ["N", 0.3333, 0.1667, 0.4245], ["N", 0.5, 0.5, 0.4245], ["N", 0.6667, 0.8333, 0.4245], ["N", 0.5, 0.0, 0.4245], ["N", 0.6667, 0.3333, 0.4245], ["N", 0.8333, 0.6667, 0.4245], ["N", 0.8333, 0.1667, 0.4245], ["Ga", 0.0, 0.5, 0.3822], ["Ga", 0.1667, 0.8333, 0.3822], ["Ga", 0.0, 0.0, 0.3822], ["Ga", 0.1667, 0.3333, 0.3822], ["Ga", 0.3333, 0.6667, 0.3822], ["Ga", 0.3333, 0.1667, 0.3822], ["Ga", 0.5, 0.5, 0.3822], ["Ga", 0.6667, 0.8333, 0.3822], ["Ga", 0.5, 0.0, 0.3822], ["Ga", 0.6667, 0.3333, 0.3822], ["Ga", 0.8333, 0.6667, 0.3822], ["Ga", 0.8333, 0.1667, 0.3822], ["N", 0.1667, 0.6667, 0.3683], ["N", 0.3333, 1.0, 0.3683], ["N", 0.1667, 0.1667, 0.3683], ["N", 0.3333, 0.5, 0.3683], ["N", 0.5, 0.8333, 0.3683], ["N", 0.5, 0.3333, 0.3683], ["N", 0.6667, 0.6667, 0.3683], ["N", 0.8333, 1.0, 0.3683], ["N", 0.6667, 0.1667, 0.3683], ["N", 0.8333, 0.5, 0.3683], ["N", 0.0, 0.8333, 0.3683], ["N", 1.0, 0.3333, 0.3683], ["H", 0.3333, 1.0, 0.3463], ["H", 0.1667, 0.1667, 0.3463], ["H", 0.3333, 0.5, 0.3463], ["H", 0.5, 0.8333, 0.3463], ["H", 0.6667, 0.6667, 0.3463], ["H", 0.6667, 0.1667, 0.3463], ["H", 0.8333, 0.5, 0.3463], ["H", 0.0, 0.8333, 0.3463], ["H", 1.0, 0.3333, 0.3463], ["Ga", 0.9962, 0.4979, 0.9993], ["Ga", 0.1667, 0.8288, 0.0002], ["Ga", 0.0016, 0.999, 0.0024], ["Ga", 0.1652, 0.3339, 0.0011], ["Ga", 0.3371, 0.6617, 0.0026], ["Ga", 0.3311, 0.1668, 0.9987], ["Ga", 0.5002, 0.4944, 0.0039], ["Ga", 0.6659, 0.8282, 0.0012], ["Ga", 0.4956, 0.991, 0.9979], ["Ga", 0.6623, 0.3281, 0.0006], ["Ga", 0.8344, 0.6689, 0.0007], ["Ga", 0.8345, 0.1612, 0.9987], ["N", 0.1674, 0.6613, 0.0135], ["N", 0.3329, 0.9991, 0.0128], ["N", 0.1665, 0.1668, 0.0143], ["N", 0.3332, 0.4957, 0.0159], ["N", 0.5011, 0.8323, 0.0147], ["N", 0.4975, 0.3272, 0.0151], ["N", 0.6674, 0.6638, 0.0155], ["N", 0.8322, 0.9963, 0.0138], ["N", 0.6661, 0.1597, 0.0119], ["N", 0.8303, 0.4978, 0.0138], ["N", 0.0032, 0.8334, 0.0146], ["N", 0.9947, 0.3303, 0.0136], ["Ga", 0.1663, 0.6657, 0.056], ["Ga", 0.3337, 0.0005, 0.0553], ["Ga", 0.1677, 0.1673, 0.0562], ["Ga", 0.3329, 0.4994, 0.0573], ["Ga", 0.5004, 0.8342, 0.0564], ["Ga", 0.4994, 0.3319, 0.0567], ["Ga", 0.6673, 0.6667, 0.0569], ["Ga", 0.8329, 0.9999, 0.0563], ["Ga", 0.6665, 0.1651, 0.0551], ["Ga", 0.8328, 0.4997, 0.0559], ["Ga", 0.0006, 0.8332, 0.0565], ["Ga", 0.9989, 0.333, 0.0558], ["N", 0.0, 0.5, 0.07], ["N", 0.1667, 0.8333, 0.07], ["N", 0.0, 0.0, 0.07], ["N", 0.1667, 0.3333, 0.07], ["N", 0.3333, 0.6667, 0.07], ["N", 0.3333, 0.1667, 0.07], ["N", 0.5, 0.5, 0.07], ["N", 0.6667, 0.8333, 0.07], ["N", 0.5, 0.0, 0.07], ["N", 0.6667, 0.3333, 0.07], ["N", 0.8333, 0.6667, 0.07], ["N", 0.8333, 0.1667, 0.07], ["Ga", 0.0, 0.5, 0.1123], ["Ga", 0.1667, 0.8333, 0.1123], ["Ga", 0.0, 0.0, 0.1123], ["Ga", 0.1667, 0.3333, 0.1123], ["Ga", 0.3333, 0.6667, 0.1123], ["Ga", 0.3333, 0.1667, 0.1123], ["Ga", 0.5, 0.5, 0.1123], ["Ga", 0.6667, 0.8333, 0.1123], ["Ga", 0.5, 0.0, 0.1123], ["Ga", 0.6667, 0.3333, 0.1123], ["Ga", 0.8333, 0.6667, 0.1123], ["Ga", 0.8333, 0.1667, 0.1123], ["N", 0.1667, 0.6667, 0.1262], ["N", 0.3333, 1.0, 0.1262], ["N", 0.1667, 0.1667, 0.1262], ["N", 0.3333, 0.5, 0.1262], ["N", 0.5, 0.8333, 0.1262], ["N", 0.5, 0.3333, 0.1262], ["N", 0.6667, 0.6667, 0.1262], ["N", 0.8333, 1.0, 0.1262], ["N", 0.6667, 0.1667, 0.1262], ["N", 0.8333, 0.5, 0.1262], ["N", 0.0, 0.8333, 0.1262], ["N", 1.0, 0.3333, 0.1262], ["Ga", 0.1667, 0.6667, 0.1685], ["Ga", 0.3333, 1.0, 0.1685], ["Ga", 0.1667, 0.1667, 0.1685], ["Ga", 0.3333, 0.5, 0.1685], ["Ga", 0.5, 0.8333, 0.1685], ["Ga", 0.5, 0.3333, 0.1685], ["Ga", 0.6667, 0.6667, 0.1685], ["Ga", 0.8333, 1.0, 0.1685], ["Ga", 0.6667, 0.1667, 0.1685], ["Ga", 0.8333, 0.5, 0.1685], ["Ga", 0.0, 0.8333, 0.1685], ["Ga", 1.0, 0.3333, 0.1685], ["N", 0.0, 0.5, 0.1824], ["N", 0.1667, 0.8333, 0.1824], ["N", 0.0, 0.0, 0.1824], ["N", 0.1667, 0.3333, 0.1824], ["N", 0.3333, 0.6667, 0.1824], ["N", 0.3333, 0.1667, 0.1824], ["N", 0.5, 0.5, 0.1824], ["N", 0.6667, 0.8333, 0.1824], ["N", 0.5, 0.0, 0.1824], ["N", 0.6667, 0.3333, 0.1824], ["N", 0.8333, 0.6667, 0.1824], ["N", 0.8333, 0.1667, 0.1824], ["Ga", 0.0, 0.5, 0.2247], ["Ga", 0.1667, 0.8333, 0.2247], ["Ga", 0.0, 0.0, 0.2247], ["Ga", 0.1667, 0.3333, 0.2247], ["Ga", 0.3333, 0.6667, 0.2247], ["Ga", 0.3333, 0.1667, 0.2247], ["Ga", 0.5, 0.5, 0.2247], ["Ga", 0.6667, 0.8333, 0.2247], ["Ga", 0.5, 0.0, 0.2247], ["Ga", 0.6667, 0.3333, 0.2247], ["Ga", 0.8333, 0.6667, 0.2247], ["Ga", 0.8333, 0.1667, 0.2247], ["N", 0.1667, 0.6667, 0.2385], ["N", 0.3333, 1.0, 0.2385], ["N", 0.1667, 0.1667, 0.2385], ["N", 0.3333, 0.5, 0.2385], ["N", 0.5, 0.8333, 0.2385], ["N", 0.5, 0.3333, 0.2385], ["N", 0.6667, 0.6667, 0.2385], ["N", 0.8333, 1.0, 0.2385], ["N", 0.6667, 0.1667, 0.2385], ["N", 0.8333, 0.5, 0.2385], ["N", 0.0, 0.8333, 0.2385], ["N", 1.0, 0.3333, 0.2385], ["H", 0.3333, 1.0, 0.2606], ["H", 0.1667, 0.1667, 0.2606], ["H", 0.3333, 0.5, 0.2606], ["H", 0.5, 0.8333, 0.2606], ["H", 0.6667, 0.6667, 0.2606], ["H", 0.6667, 0.1667, 0.2606], ["H", 0.8333, 0.5, 0.2606], ["H", 0.0, 0.8333, 0.2606], ["H", 1.0, 0.3333, 0.2606], ["O", 0.841, 0.9463, 0.9161], ["Sm", 0.3085, 0.3441, 0.9319], ["Sm", 0.5935, 0.4326, 0.6683], ["O", 0.7507, 0.5858, 0.8343], ["Sm", 0.8384, 0.5928, 0.7326], ["O", 0.814, 0.2745, 0.7943], ["O", 0.9994, 0.0018, 0.9618], ["O", 0.3773, 0.8603, 0.6968], ["O", 0.6772, 0.6128, 0.7036], ["O", 0.1137, 0.6661, 0.8895], ["O", 0.5066, 0.6225, 0.9173], ["O", 0.5143, 0.8484, 0.8107], ["O", 0.8443, 0.1211, 0.7513], ["O", 0.3864, 0.379, 0.7565], ["O", 0.9984, 0.9924, 0.6467], ["Sm", 0.2669, 0.3327, 0.7997], ["O", 0.7811, 0.6203, 0.645], ["O", 0.9931, 0.9961, 0.7416], ["Sm", 0.0054, 0.3584, 0.9287], ["O", 0.8586, 0.8624, 0.8501], ["O", 0.3424, 0.2087, 0.6481], ["O", 0.2898, 0.9501, 0.9092], ["O", 0.3929, 0.5825, 0.8111], ["Sm", 0.4856, 0.1404, 0.9328], ["Sm", 0.127, 0.1832, 0.6706], ["O", 0.6989, 0.1655, 0.705], ["O", 0.1857, 0.0619, 0.701], ["Sm", 0.9698, 0.3325, 0.8288], ["Si", 0.7312, 0.2388, 0.877], ["Si", 0.2566, 0.0374, 0.8849], ["O", 0.748, 0.4154, 0.6995], ["O", 0.057, 0.174, 0.8281], ["Si", 0.3978, 0.5637, 0.8474], ["O", 0.6974, 0.6027, 0.7694], ["O", 0.3397, 0.2007, 0.8981], ["Sm", 0.2929, 0.7685, 0.9322], ["O", 0.2411, 0.7144, 0.7923], ["Si", 0.0742, 0.665, 0.7993], ["O", 0.0468, 0.3949, 0.8763], ["Sm", 0.6309, 0.9704, 0.6746], ["O", 0.3769, 0.6621, 0.9629], ["Si", 0.9301, 0.0658, 0.9399], ["O", 0.8036, 0.3328, 0.9065], ["O", 0.1626, 0.3508, 0.9624], ["Sm", 0.4053, 0.1817, 0.7608], ["Sm", 0.6779, 0.7206, 0.8119], ["O", 0.1563, 0.804, 0.9607], ["Sm", 0.8754, 0.341, 0.673], ["O", 0.4892, 0.2221, 0.7092], ["Sm", 0.334, 0.8375, 0.7431], ["O", 0.6391, 0.3184, 0.9612], ["O", 0.334, 0.6546, 0.6469], ["Sm", 0.0137, 0.9788, 0.7999], ["O", 0.0534, 0.1808, 0.9181], ["O", 0.3598, 0.5096, 0.6922], ["O", 0.4959, 0.5046, 0.9637], ["O", 0.286, 0.6067, 0.8584], ["Si", 0.5138, 0.6531, 0.9515], ["O", 0.1969, 0.9312, 0.747], ["O", 0.225, 0.5386, 0.9143], ["O", 0.1803, 0.8477, 0.6487], ["Sm", 0.8327, 0.8015, 0.6726], ["Sm", 0.7039, 0.7513, 0.8913], ["O", 0.9927, 0.7964, 0.7089], ["Si", 0.3468, 0.5203, 0.6579], ["O", 0.496, 0.0275, 0.7599], ["O", 0.8059, 0.15, 0.8666], ["O", 0.8329, 0.1496, 0.648], ["O", 0.2007, 0.3834, 0.6453], ["Sm", 0.1668, 0.6735, 0.6761], ["O", 0.0058, 0.2089, 0.7081], ["Sm", 0.9583, 0.7075, 0.8565], ["O", 0.6882, 0.3249, 0.6454], ["Sm", 0.0211, 0.8473, 0.9319], ["O", 0.5664, 0.1542, 0.8859], ["O", 0.5035, 0.0149, 0.6445], ["O", 0.5027, 0.2915, 0.8048], ["O", 0.9715, 0.4922, 0.9596], ["Sm", 0.7342, 0.4325, 0.7998], ["Si", 0.9029, 0.0653, 0.7261], ["Sm", 0.9704, 0.0802, 0.871], ["O", 0.8596, 0.1436, 0.9574], ["O", 0.6501, 0.7936, 0.9619], ["Si", 0.1643, 0.5539, 0.8829], ["O", 0.2139, 0.1292, 0.7841], ["Si", 0.6501, 0.27, 0.7176], ["O", 0.4685, 0.9638, 0.9583], ["Sm", 0.3553, 0.039, 0.673], ["O", 0.0258, 0.5174, 0.7113], ["O", 0.3061, 0.0536, 0.852], ["Sm", 0.4864, 0.2695, 0.8525], ["Sm", 0.9691, 0.3627, 0.7519], ["O", 0.0157, 0.5624, 0.8272], ["O", 0.7895, 0.9441, 0.7052], ["O", 0.9757, 0.5791, 0.7717], ["Sm", 0.5045, 0.5728, 0.7356], ["O", 0.794, 0.9242, 0.7919], ["O", 0.0533, 0.7951, 0.8086], ["Sm", 0.7955, 0.4977, 0.9365], ["O", 0.364, 0.4049, 0.8498], ["O", 0.5525, 0.6789, 0.8554], ["Si", 0.3918, 0.7167, 0.7952], ["O", 0.4321, 0.7074, 0.7615], ["O", 0.1101, 0.395, 0.7874], ["Si", 0.0933, 0.9458, 0.7249], ["O", 0.0859, 0.9582, 0.8862], ["O", 0.6911, 0.3329, 0.7502], ["O", 0.4781, 0.5206, 0.6422], ["O", 0.7337, 0.3314, 0.8491], ["O", 0.6737, 0.832, 0.6469], ["O", 0.0181, 0.5182, 0.6451], ["Sm", 0.6781, 0.0438, 0.7857], ["O", 0.8466, 0.6705, 0.9014], ["O", 0.3333, 0.1872, 0.9591], ["O", 0.8505, 0.6877, 0.9616]]}, "definitions": "The barrier for holes is the channel's valence edge less the insulator's, and that for electrons is the insulator's conduction edge less the channel's. By our own rule, the glass's valence edge passes over one filled level for every 20 anions, which in oxides usually puts it 0.2 to 0.7 eV under the highest, and with nitrogen can put it further. Its conduction edge passes over up to as many empty levels that are spread over fewer than ten atoms.", "run_times": ["r²SCAN and HSE06 on the channel's crystal in our DFT code (4 atoms): 11 s on 16 vCPUs (Intel Xeon).", "melt, quench and vibrations of the glass with PET-MAD, 6 runs (98 atoms): 965 to 2,039 s each on 4 vCPUs (AMD EPYC, Intel Xeon).", "r²SCAN relaxation of the glass in our DFT code, 6 runs (98 atoms): 148 to 1,023 s each on 16 vCPUs (Intel Xeon).", "levels of the glass in our DFT code, once with HSE06 and twice with dielectric-dependent PBE0, 6 runs (98 atoms): 251 to 638 s each on 16 vCPUs (Intel Xeon).", "melt and quench of the insulator on the channel with PET-MAD, 10 runs (283 atoms): 1,147 to 3,467 s each on 16 vCPUs (AMD EPYC).", "r²SCAN relaxation of the stack in our DFT code, 10 runs (373 atoms): 385 to 1,475 s each on 16 vCPUs (AMD EPYC, Intel Xeon)."]}